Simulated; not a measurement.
{"formula": "LiCaNiF6", "space_group": "P-31c", "property": "phonon spectrum", "method": {"name": "harmonic phonons by finite displacements in r²SCAN+U", "program": "The DFT code for the forces and phonopy 4.13 for the interpolation, with our own scripts for the force constants and sums", "known_error": "In our tests of r²SCAN on magnetic insulators, mostly with a U, the highest optical frequency at Γ, without any longitudinal shift, was typically 1% from the measured one and at worst 35% (17 crystals), and the entropy, which lacks the spins' part, up to 22% too low (4)."}, "notes": ["The force constants are from frozen waves at 8 distinct wavevectors, on a superlattice that is at least 17 Å across.", "The LO–TO splitting is from Born charges and ε∞ found by perturbation theory with PBEsol+U, on the crystal as relaxed in PBEsol+U, with a U of 6.2 eV on Ni, so the longitudinal modes and the highest frequency are less sure than the rest.", "The optical frequencies at Γ are without the shift of the longitudinal modes.", "The sums over the modes are given whether or not the crystal survives to each temperature, and leave out anharmonicity, thermal expansion and the spins' part.", "An instability between the calculated wavevectors could be missed, as could a weak one to a uniform strain.", "The Debye temperature is that of a Debye spectrum with the same mean frequency, and can lie far from the usual one, which rests on the sound waves.", "The dispersion's lines are in the reciprocal axes of the conventional cell, and run from Γ up to the wave that doubles the primitive cell. A point with * is interpolated, which is least sure for the lowest branches, and can make a real mode imaginary. At ζ = 0 the longitudinal modes have their shift for that direction.", "The remaining notes are on the crystal's structure and ground state.", "In our tests on five chlorides and bromides, the gap in r²SCAN with a U was up to 1.5 eV too narrow. We have tested no fluoride, whose gap may be several eV too narrow.", "r²SCAN+U can choose the wrong magnetic order, or give one to a crystal that really has none."], "caution": "The crystal's structure or ground state is in some doubt; see the notes after the results.", "structure": {"cell": {"a": 5.077, "c": 9.73}, "sites": [["Li", "2c", "1/3", "2/3", 0.25], ["Ca", "2b", 0, 0, 0], ["Ni", "2d", "2/3", "1/3", 0.25], ["F", "12i", 0.0159, 0.3648, 0.6408]], "relaxed_in": "r²SCAN+U (U = 2.4 eV on Ni)", "starting_structure": "a calculated one from the Materials Project"}, "values": {"has_imaginary_modes": false, "highest_frequency_cm-1": 588, "optical_frequencies_at_gamma_cm-1": [91, 91, 114, 116, 116, 123, 150, 150, 153, 153, 184, 184, 214, 214, 215, 219, 228, 240, 246, 247, 247, 256, 275, 275, 276, 276, 296, 325, 325, 331, 331, 331, 332, 335, 356, 356, 364, 364, 373, 400, 400, 405, 405, 481, 486, 486, 492, 492, 534, 549, 581], "highest_longitudinal_frequency_at_gamma_cm-1": 585, "frequencies_at_zone_boundary_cm-1": {"M": [58, 70, 78, 93, 107, 108, 117, 127, 133, 136, 162, 170, 178, 179, 185, 185, 195, 205, 210, 218, 233, 243, 255, 256, 258, 267, 272, 283, 292, 293, 293, 295, 315, 317, 324, 337, 356, 362, 371, 381, 386, 396, 409, 426, 431, 436, 481, 483, 506, 511, 518, 537, 553, 569], "A": [60, 60, 60, 60, 83, 83, 134, 134, 134, 134, 165, 165, 165, 165, 172, 172, 218, 218, 237, 237, 237, 237, 248, 248, 274, 274, 274, 274, 299, 299, 328, 328, 328, 328, 331, 331, 361, 361, 361, 361, 366, 366, 403, 403, 403, 403, 489, 489, 489, 489, 541, 541, 588, 588], "L": [76, 76, 94, 94, 108, 108, 123, 123, 135, 135, 141, 141, 177, 177, 187, 187, 205, 205, 215, 215, 243, 243, 256, 256, 261, 261, 276, 276, 292, 292, 298, 298, 311, 311, 332, 332, 359, 359, 382, 382, 386, 386, 410, 410, 444, 444, 475, 475, 505, 505, 542, 542, 552, 552]}, "dispersion_cm-1": {"(ζ, 0, 0)": {"ζ = 0": [0, 0, 0, 91, 91, 114, 116, 118, 123, 150, 150, 153, 168, 184, 185, 214, 214, 215, 219, 228, 240, 246, 247, 248, 256, 275, 276, 276, 294, 296, 325, 325, 331, 331, 332, 335, 337, 356, 356, 364, 366, 373, 400, 405, 405, 443, 481, 486, 492, 492, 534, 549, 581, 584], "ζ = 1/4*": [43, 70, 82, 97, 100, 104, 114, 127, 131, 134, 140, 150, 174, 177, 182, 193, 199, 216, 217, 227, 241, 244, 254, 255, 264, 276, 277, 282, 284, 293, 304, 311, 311, 322, 331, 339, 349, 355, 370, 372, 375, 387, 406, 416, 417, 440, 474, 496, 500, 503, 537, 546, 547, 583], "ζ = 1/2": [58, 70, 78, 93, 107, 108, 117, 127, 133, 136, 162, 170, 178, 179, 185, 185, 195, 205, 210, 218, 233, 243, 255, 256, 258, 267, 272, 283, 292, 293, 293, 295, 315, 317, 324, 337, 356, 362, 371, 381, 386, 396, 409, 426, 431, 436, 481, 483, 506, 511, 518, 537, 553, 569]}, "(ζ, ζ, 0)": {"ζ = 0": [0, 0, 0, 91, 91, 114, 116, 118, 123, 150, 150, 153, 168, 184, 185, 214, 214, 215, 219, 228, 240, 246, 247, 248, 256, 275, 276, 276, 294, 296, 325, 325, 331, 331, 332, 335, 337, 356, 356, 364, 366, 373, 400, 405, 405, 443, 481, 486, 492, 492, 534, 549, 581, 584], "ζ = 1/3": [84, 84, 104, 104, 109, 111, 111, 114, 119, 124, 124, 140, 174, 182, 182, 192, 209, 209, 232, 232, 237, 246, 256, 256, 269, 269, 269, 273, 281, 281, 291, 291, 315, 315, 328, 330, 362, 374, 380, 380, 402, 402, 404, 404, 415, 449, 472, 472, 514, 514, 522, 548, 548, 562], "ζ = 1/2": [58, 70, 78, 93, 107, 108, 117, 127, 133, 136, 162, 170, 178, 179, 185, 185, 195, 205, 210, 218, 233, 243, 255, 256, 258, 267, 272, 283, 292, 293, 293, 295, 315, 317, 324, 337, 356, 362, 371, 381, 386, 396, 409, 426, 431, 436, 481, 483, 506, 511, 518, 537, 553, 569]}, "(0, 0, ζ)": {"ζ = 0": [0, 0, 0, 91, 91, 114, 116, 116, 146, 150, 150, 153, 153, 184, 184, 214, 214, 215, 222, 228, 240, 246, 247, 247, 256, 275, 275, 276, 276, 325, 325, 329, 331, 331, 331, 335, 350, 356, 356, 364, 364, 373, 400, 400, 405, 405, 486, 486, 492, 492, 534, 549, 581, 585], "ζ = 1/4*": [32, 32, 46, 81, 81, 106, 123, 123, 144, 144, 152, 157, 157, 176, 176, 202, 216, 221, 224, 224, 242, 245, 245, 254, 271, 274, 274, 275, 275, 322, 326, 326, 330, 330, 330, 331, 358, 358, 358, 363, 363, 371, 401, 401, 404, 404, 487, 487, 491, 491, 536, 546, 584, 586], "ζ = 1/2": [60, 60, 60, 60, 83, 83, 134, 134, 134, 134, 165, 165, 165, 165, 172, 172, 218, 218, 237, 237, 237, 237, 248, 248, 274, 274, 274, 274, 299, 299, 328, 328, 328, 328, 331, 331, 361, 361, 361, 361, 366, 366, 403, 403, 403, 403, 489, 489, 489, 489, 541, 541, 588, 588]}}, "density_of_states": {"bin_width_cm-1": 40, "percent_of_modes": [0, 4, 9, 8, 9, 8, 12, 11, 7, 8, 7, 3, 6, 5, 2]}, "mean_frequency_cm-1": 288, "mean_frequency_by_element_cm-1": {"Li": 356, "Ca": 219, "Ni": 292, "F": 287}, "debye_temperature_of_the_mean_frequency_K": 552, "widest_gap_cm-1": 9, "branch_groups": [{"branches": 46, "range_cm-1": [0, 460], "kinetic_energy_percent": {"F": 66, "Ca": 13, "Li": 12}}, {"branches": 8, "range_cm-1": [469, 588], "kinetic_energy_percent": {"F": 69, "Ni": 23}}], "zero_point_energy_meV_per_atom": 53.5, "vibrational_free_energy_meV_per_atom": {"50 K": 53, "100 K": 52, "200 K": 41, "298 K": 22, "600 K": -76, "1000 K": -262}, "vibrational_entropy_J_per_K_mol_atoms": {"50 K": 1.4, "100 K": 5.5, "200 K": 14.8, "298 K": 22.5, "600 K": 38.3, "1000 K": 50.6}, "isochoric_heat_capacity_J_per_K_mol_atoms": {"50 K": 3.2, "100 K": 9.3, "200 K": 17.4, "298 K": 20.8, "600 K": 23.8, "1000 K": 24.5}, "isochoric_specific_heat_at_298_K_J_per_g_K": 0.854, "mean_on_site_force_constant_N_per_m": {"Li": 55, "Ca": 135, "Ni": 399, "F": 114}, "rms_displacement_along_one_axis_at_298_K_Å": {"Li": 0.124, "Ca": 0.093, "Ni": 0.084, "F": 0.116}, "rms_displacement_along_one_axis_at_0_K_Å": {"Li": 0.087, "Ca": 0.049, "Ni": 0.041, "F": 0.065}, "rms_displacement_by_axis_at_298_K_Å": {"Li": {"c": 0.142, "perpendicular to c": 0.114}, "Ca": {"c": 0.083, "perpendicular to c": 0.098}, "Ni": {"c": 0.09, "perpendicular to c": 0.081}, "F": {"c": 0.122, "perpendicular to c": 0.113}}}, "ground_state": {"method": "r²SCAN+U", "program": "dft", "energy_above_hull_meV_per_atom": 23, "magnetic_order": "antiferromagnetic", "kind_of_order_is_decided_in_this_method": false}, "notes_on_the_results": {"notes": ["The zone's boundary is listed only where a wave doubles the cell. The softest mode there has 42% of its kinetic energy on F, 35% on Ca and 21% on Ni, and moves the atoms mostly perpendicular to c. Ca moves furthest.", "The forces are those of its calculated antiferromagnetic order at 0 K.", "The remaining notes are on the crystal's structure and ground state.", "Another structure of this formula, one from the Materials Project in space group Cc, which starts out like the crystal and relaxes to a lower minimum that is 2% smaller in volume, lies 10 meV per atom below the crystal.", "The magnetic order is undecided, since the lowest states are too close to rank with confidence.", "The gap depends on the order: in r²SCAN+U and on the same k-points, another state, with a net moment of 3.0 μB per formula unit, has a gap that is 0.05 eV narrower."]}, "run_times": {"this_property": ["r²SCAN+U single point (18 atoms, 144 k-points, spin-polarised): 50 s on 4 vCPUs (AMD EPYC).", "r²SCAN+U single point, 90 runs (spin-polarised): from 25 s (18 atoms, 144 k-points) to 11 min (108 atoms, 24 k-points) on 16 vCPUs, summing to 6.3 h.", "PBEsol+U single point, 5 runs (18 atoms, spin-polarised): from 9 s (32 k-points, light settings) to 28 s (256 k-points) on 4 vCPUs (AMD EPYC), summing to 69 s.", "PBEsol+U search for the lowest filling of the orbitals, 2 runs (18 atoms, 12 k-points, spin-polarised, light settings): 7 s to 3.6 min each on 4 vCPUs (AMD EPYC).", "PBEsol+U relaxation (18 atoms, 48 k-points, spin-polarised, 5 steps): 21 s on 4 vCPUs (AMD EPYC).", "PBEsol+U single point with band energies, 3 runs (18 atoms, 256 k-points, spin-polarised): from 16 s (bands at 21 k-points) to 18 s (bands at 24 k-points) on 16 vCPUs (AMD EPYC), summing to 52 s.", "PBEsol+U DFPT permittivity and Born charges with their ground state (18 atoms, 75 k-points, 144-point k-mesh for the field's response in a reduced basis, spin-polarised): 3.6 min on 16 vCPUs (AMD EPYC).", "phonopy, phonon spectrum and thermal properties from given force constants (18 atoms): 15 s on 4 vCPUs (Intel Xeon).", "phonopy, phonon density of states from given force constants (18 atoms): 8 s on 4 vCPUs (Intel Xeon).", "phonopy, phonon dispersion from given force constants (18 atoms): 2 s on 4 vCPUs (Intel Xeon).", "Together these used 102 vCPU-hours."]}}